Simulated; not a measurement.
{"formula": "Ca2Rh2Tl3", "space_group": "C2/m", "property": "electric field gradients and quadrupole couplings", "method": {"name": "r²SCAN", "program": "dft", "known_error": "In our tests on 74 crystals, 83 quadrupole couplings of various elements lay typically 10% from the measured ones, and within 25% four times in five, though small ones can be far off."}, "notes": ["The gradients are for atoms at rest. Vzz is the tensor's principal value of largest size. A coupling is the size of eQVzz/h, for the isotope's tabulated quadrupole moment Q (Stone, IAEA, INDC(NDS)-0833, 2021). A site's number counts its element's sites in the structure's order.", "Spin–orbit coupling is left out, which can move the gradients at and beside Tl. In our tests it moved some heavy elements' by next to nothing, and Bi's in Bi₂Se₃ by over half.", "We haven't compared a gradient at Tl1 and Tl2 with measurement, so the known error doesn't cover it."], "values": {"sites": {"Ca": {"Vzz_1e21_V_per_m2": -2.78, "asymmetry": 0.14, "Vzz_axis": "towards a neighbouring Rh", "isotope": "43Ca", "quadrupole_coupling_size_MHz": 2.75, "highest_NQR_line_MHz": 0.587}, "Rh": {"Vzz_1e21_V_per_m2": -6.71, "asymmetry": 0.75}, "Tl1": {"Vzz_1e21_V_per_m2": 51.0, "asymmetry": 0.65}, "Tl2": {"Vzz_1e21_V_per_m2": -23.2, "asymmetry": 0.44}}}, "structure": {"cell": {"a": 10.398, "b": 4.273, "c": 7.775, "beta": 111.14}, "sites": [["Ca", "4i", 0.35, 0, 0.2123], ["Rh", "4i", 0.3676, 0, 0.8001], ["Tl", "2a", 0, 0, 0], ["Tl", "4i", 0.1338, 0, 0.4512]], "relaxed_in": "r²SCAN", "starting_structure": "a calculated one from the Open Quantum Materials Database"}, "ground_state": {"method": "r²SCAN", "program": "dft", "energy_above_hull_meV_per_atom": 4, "magnetic_order": "none"}, "notes_on_the_results": {"notes": ["At Rh, Tl1 and Tl2, a coarser mesh of k-points may change the gradient by up to a quarter, or by 0.04 × 10²¹ V/m² where it is small."]}, "run_times": {"this_property": ["r²SCAN single point with electric field gradients, 2 runs (7 atoms): 14 s (1,280 k-points) and 25 s (2,800 k-points) on 16 vCPUs (Intel Xeon)."]}}